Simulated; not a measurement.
{"formula": "La21Fe8Sn7C12", "space_group": "Fm-3m", "property": "magnetic ordering temperature, exchange couplings and magnons", "method": {"name": "r²SCAN linear response, with a classical Monte Carlo", "program": "The DFT code and UppASD 6.0.2"}, "notes": ["The spins are turned slightly, with all the electrons free to relax, and the energy is mapped on E = −Σ J e·e over pairs of unit vectors, so a positive J favours parallel spins.", "The response is on a k-mesh of 18 points, with 972 empty bands and a smearing of 0.1 eV.", "The model leaves out anisotropy, which can hold a collinear order against a small gain.", "The Curie–Weiss temperature is much rougher than an ordering temperature, and can have the wrong sign where couplings compete.", "The spins' sizes are as the DFT code shares out the whole cell's spin among its atoms, which gives them much of what they induce around them.", "A coupling's neighbours are the number of such pairs that an atom of its first site has, on average.", "The values leave out spin–orbit coupling.", "The remaining notes are on the crystal's structure and ground state.", "r²SCAN can give a metal moments that are too large, or that the real one lacks, and can choose the wrong order."], "caution": "Some of these results are doubtful; see the notes after them.", "values": {"neel_temperature_K": null, "mean_field_temperature_K": null, "curie_weiss_temperature_K": -477, "model_keeps_the_order": false, "magnon_bandwidth_meV": null, "mean_spins_as_shares_of_the_whole_spin_μB": {"Fe": 1.44}, "chief_couplings": [{"pair": "Fe–Fe", "distance_Å": 2.6, "neighbours": 3, "spins": "67% opposed", "J_meV": -46.7}, {"pair": "Fe–Fe", "distance_Å": 6.44, "neighbours": 2, "spins": "opposed", "J_meV": 2.7}, {"pair": "Fe–Fe", "distance_Å": 6.44, "neighbours": 1, "spins": "opposed", "J_meV": 1.9}, {"pair": "Fe–Fe", "distance_Å": 6.94, "neighbours": 1, "spins": "opposed", "J_meV": -4.8}, {"pair": "Fe–Fe", "distance_Å": 6.94, "neighbours": 2, "spins": "parallel", "J_meV": 1.0}, {"pair": "Fe–Fe", "distance_Å": 8.48, "neighbours": 12, "spins": "33% opposed", "J_meV": {"from": 1.1, "to": 1.9}}]}, "structure": {"cell": {"a": 16.553}, "sites": [["La", "4a", 0, 0, 0], ["La", "32f", 0.1354, 0.1354, 0.1354], ["La", "48i", 0.5, 0.1688, 0.1688], ["Fe", "32f", 0.3055, 0.3055, 0.3055], ["Sn", "4b", 0.5, 0.5, 0.5], ["Sn", "24e", 0.2092, 0, 0], ["C", "48g", 0.1097, 0.25, 0.25]], "relaxed_in": "r²SCAN", "starting_structure": "a measured one from the Crystallography Open Database"}, "ground_state": {"method": "r²SCAN", "program": "dft", "energy_above_hull_meV_per_atom": 0, "magnetic_order": "antiferromagnetic"}, "notes_on_the_results": {"notes": ["In this calculation it is a metal. The moment on C (0.12 μB) counts as induced, and not as a spin. Its k-mesh is coarser than usual, since the response on the usual one is too large for what a run is given here, so the couplings are less well converged.", "All of one atom's couplings add up to: Fe +61.9 meV. In such a sum each counts as positive where it favours this order. The model fades them out between 7 and 14 Å, and each sum is of the faded ones, though the chief couplings are given whole. Pairs that the crystal's symmetry relates have different couplings in this order, which no Heisenberg model on a rigid lattice would give. The couplings are therefore averaged for all but the magnons, and then add up to: Fe +49.2 meV. In the model, parallel spins lie 86 meV per spin above this order, with the structure held.", "Cooled in UppASD, the model ends in a spiral or canted state, 3.9 meV per spin below this order. That gain is 13.6% of the cooled state's energy. In that state the Fe–Fe pairs at 2.60 Å that are parallel in this order have a mean cosine of −0.36, and the Fe–Fe pairs at 2.60 Å that are opposed in this order have a mean cosine of −0.32.", "In a classical Monte Carlo (UppASD) the cooled state orders at 31 K, against 222 K in mean field. Since that state isn't the collinear order that was calculated, neither of its temperatures is given as a value. Couplings from small turns may not hold so far from the calculated order, so they suggest only that turning some spins would lower it.", "The remaining notes are on the crystal's structure and ground state.", "In its magnetic order, a distortion shifts atoms by up to 0.02 Å, which is averaged out in the structure that is given."]}, "run_times": {"this_property": ["r²SCAN single point (96 atoms, 8 k-points, spin-polarised, light settings): 47 s on 16 vCPUs (AMD EPYC).", "r²SCAN single point with exchange couplings, out of memory (96 atoms, 75 k-points, spin-polarised): 34 s on 16 vCPUs (AMD EPYC).", "r²SCAN single point with exchange couplings, out of memory (96 atoms, 32 k-points, spin-polarised): 5 s on 32 vCPUs (AMD EPYC).", "r²SCAN single point with exchange couplings (96 atoms, 18 k-points, spin-polarised): 90 min on 32 vCPUs (AMD EPYC).", "UppASD, classical Heisenberg Monte Carlo temperature scan with the model's ground state and spin waves (16 spins and 704 couplings per cell, supercells of some thousands of spins): 62 s on 16 vCPUs (Intel Xeon).", "Together these used 48 vCPU-hours."]}}